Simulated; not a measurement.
{"series": "Core levels after adsorption of the compounds M(NMe2)4 on Ru(0001), with a quarter layer of O in hcp hollows (2×2)", "what_changes": "the central atom M", "about": "These values are gathered from the members' own records, and the series may have further members that aren't given here. A pair of members is compared in the methods that have both. The methods disagree on it if two put it in opposite orders, each by more than any stated margin, and it's otherwise too close to tell if one is within that margin. Signs are counted likewise. A percentage is null where the mean size is within the margin. Agreement between methods doesn't show that they're right.", "quantities": [{"quantity": "shift of the named atom's line from the free molecule's, in eV", "methods_and_checks": ["Plane-wave PAW DFT in VASP 6.6.1, as the difference of total energies with and without a core hole, corrected on a surface for the hole's periodic images. Each functional takes the same structure, which r²SCAN+rVV10 in our DFT code relaxed, mostly from a learned potential's proposal. Each element's binding energies are tied to one measured line, so the functionals' agreement on their size shows little, and it's their changes between members that test them. The runs have a frozen core, and on our test molecules r²SCAN's 2p shifts of Al, Si, P and S were on average 6 to 7% larger than all-electron PySCF's, by up to 0.6 eV, and some metals' were off by as large a share or more. A small shift whose initial- and final-state parts nearly cancel can be off by a larger one. A member with unlike atoms of an element gives the sort that its note names. Unless the quantity names an element, that atom can be of another element from one member to the next, as the one that binds comes first. Outside metals each face has its own zero, its vacuum level, so a change of binding energy between faces includes that of their potentials, and spectra wouldn't show it as it stands. Members can differ in their site and coverage, and their own records have the known errors."], "members": [{"member": "Ti(NMe2)4", "note": "2p3/2 of Ti in Ti(NMe2)4, bonded to 4 N, and to O of the surface; counted from free Ti(NMe2)4's Ti bonded to 4 N; its own record has a doubt; its sort is unchecked against measurements. The runs have no spin, and for such a Ti cases with and without spin compare poorly.", "RPBE": -0.02, "PBEsol": 0.26}, {"member": "Zr(NMe2)4", "note": "3d5/2 of Zr in Zr(NMe2)4, bonded to 4 N, and to O and Ru of the surface; counted from free Zr(NMe2)4's Zr bonded to 4 N; its sort is unchecked against measurements", "r²SCAN": 0.21, "RPBE": 0.08, "PBEsol": 0.32}, {"member": "Mo(NMe2)4", "note": "3d5/2 of Mo in Mo(NMe2)4, bonded to 4 N, and to O and Ru of the surface; counted from free Mo(NMe2)4's Mo bonded to 4 N; its own record has a doubt; its sort is unchecked against measurements", "r²SCAN": 0.72, "RPBE": 0.58, "PBEsol": 0.9}, {"member": "Sn(NMe2)4", "note": "3d5/2 of Sn in Sn(NMe2)4, bonded to 4 N, and to 2 Ru of the surface; counted from free Sn(NMe2)4's Sn bonded to 4 N; its sort is unchecked against measurements", "r²SCAN": -1.2, "RPBE": -1.26, "PBEsol": -1.03}, {"member": "Hf(NMe2)4", "note": "4f7/2 of Hf in Hf(NMe2)4, bonded to 4 N, and to O of the surface; counted from free Hf(NMe2)4's Hf bonded to 4 N; its sort is unchecked against measurements", "r²SCAN": 0.32, "RPBE": 0.21, "PBEsol": 0.41}]}, {"quantity": "N 1s binding energy from the Fermi level, in eV", "methods_and_checks": ["Plane-wave PAW DFT in VASP 6.6.1, as the difference of total energies with and without a core hole, corrected on a surface for the hole's periodic images. Each functional takes the same structure, which r²SCAN+rVV10 in our DFT code relaxed, mostly from a learned potential's proposal. Each element's binding energies are tied to one measured line, so the functionals' agreement on their size shows little, and it's their changes between members that test them. The runs have a frozen core, and on our test molecules r²SCAN's 2p shifts of Al, Si, P and S were on average 6 to 7% larger than all-electron PySCF's, by up to 0.6 eV, and some metals' were off by as large a share or more. A small shift whose initial- and final-state parts nearly cancel can be off by a larger one. A member with unlike atoms of an element gives the sort that its note names. Unless the quantity names an element, that atom can be of another element from one member to the next, as the one that binds comes first. Outside metals each face has its own zero, its vacuum level, so a change of binding energy between faces includes that of their potentials, and spectra wouldn't show it as it stands. Members can differ in their site and coverage, and their own records have the known errors."], "members": [{"member": "Ti(NMe2)4", "note": "1s of N in Ti(NMe2)4, bonded to 2 C and Ti, and to Ru of the surface; its sort is unchecked against measurements", "r²SCAN": 398.03, "RPBE": 398.07, "PBEsol": 398.22}, {"member": "Zr(NMe2)4", "note": "1s of N in Zr(NMe2)4, bonded to 2 C and Zr, and to Ru of the surface; its sort is unchecked against measurements", "r²SCAN": 397.5, "RPBE": 397.59, "PBEsol": 397.75}, {"member": "Mo(NMe2)4", "note": "1s of N in Mo(NMe2)4, bonded to 2 C and Mo, and to Ru of the surface; its own record has a doubt; its sort is unchecked against measurements", "r²SCAN": 397.79, "RPBE": 397.87, "PBEsol": 398.06}, {"member": "Sn(NMe2)4", "note": "1s of N in Sn(NMe2)4, bonded to 2 C and Sn, and to Ru of the surface; its sort is unchecked against measurements", "r²SCAN": 397.3, "RPBE": 397.41, "PBEsol": 397.59}, {"member": "Hf(NMe2)4", "note": "1s of N in Hf(NMe2)4, bonded to 2 C and Hf, and to Ru of the surface; its sort is unchecked against measurements", "r²SCAN": 397.57, "RPBE": 397.66, "PBEsol": 397.81}], "agreement": {"all methods": {"on_each_member's_sign": {"agree": 5, "disagree": 0}, "on_each_pair's_order": {"agree": 9, "disagree": 0, "too_close_to_tell": 1}}, "RPBE against r²SCAN": {"on_each_member's_sign": {"agree": 5, "disagree": 0}, "on_each_pair's_order": {"agree": 9, "disagree": 0, "too_close_to_tell": 1}, "mean_difference": 0.082, "mean_absolute_difference_as_percent_of_the_mean_size": 0.0, "mean_absolute_difference_in_changes_between_members_as_percent_of_their_mean_size": 8.6}, "PBEsol against r²SCAN": {"on_each_member's_sign": {"agree": 5, "disagree": 0}, "on_each_pair's_order": {"agree": 9, "disagree": 0, "too_close_to_tell": 1}, "mean_difference": 0.248, "mean_absolute_difference_in_changes_between_members_as_percent_of_their_mean_size": 13.1}}}, {"quantity": "C 1s binding energy from the Fermi level, in eV", "methods_and_checks": ["Plane-wave PAW DFT in VASP 6.6.1, as the difference of total energies with and without a core hole, corrected on a surface for the hole's periodic images. Each functional takes the same structure, which r²SCAN+rVV10 in our DFT code relaxed, mostly from a learned potential's proposal. Each element's binding energies are tied to one measured line, so the functionals' agreement on their size shows little, and it's their changes between members that test them. The runs have a frozen core, and on our test molecules r²SCAN's 2p shifts of Al, Si, P and S were on average 6 to 7% larger than all-electron PySCF's, by up to 0.6 eV, and some metals' were off by as large a share or more. A small shift whose initial- and final-state parts nearly cancel can be off by a larger one. A member with unlike atoms of an element gives the sort that its note names. Unless the quantity names an element, that atom can be of another element from one member to the next, as the one that binds comes first. Outside metals each face has its own zero, its vacuum level, so a change of binding energy between faces includes that of their potentials, and spectra wouldn't show it as it stands. Members can differ in their site and coverage, and their own records have the known errors."], "members": [{"member": "Ti(NMe2)4", "note": "1s of C in Ti(NMe2)4, bonded to 3 H and N; its sort is unchecked against measurements", "r²SCAN": 285.23, "RPBE": 285.18, "PBEsol": 285.13}, {"member": "Zr(NMe2)4", "note": "1s of C in Zr(NMe2)4, bonded to 3 H and N; its sort is unchecked against measurements", "r²SCAN": 284.62, "RPBE": 284.65, "PBEsol": 284.6}, {"member": "Mo(NMe2)4", "note": "1s of C in Mo(NMe2)4, bonded to 3 H and N; its own record has a doubt; its sort is unchecked against measurements", "r²SCAN": 284.92, "RPBE": 284.93, "PBEsol": 284.9}, {"member": "Sn(NMe2)4", "note": "1s of C in Sn(NMe2)4, bonded to 3 H and N; the mean of 7 at 284.38 and 1 at 284.67 in r²SCAN; its sort is unchecked against measurements", "r²SCAN": 284.42, "RPBE": 284.46, "PBEsol": 284.45}, {"member": "Hf(NMe2)4", "note": "1s of C in Hf(NMe2)4, bonded to 3 H and N; its sort is unchecked against measurements", "r²SCAN": 284.98, "RPBE": 285.0, "PBEsol": 284.91}], "agreement": {"all methods": {"on_each_member's_sign": {"agree": 5, "disagree": 0}, "on_each_pair's_order": {"agree": 9, "disagree": 0, "too_close_to_tell": 1}}, "RPBE against r²SCAN": {"on_each_member's_sign": {"agree": 5, "disagree": 0}, "on_each_pair's_order": {"agree": 9, "disagree": 0, "too_close_to_tell": 1}, "mean_difference": 0.01, "mean_absolute_difference_as_percent_of_the_mean_size": 0.0, "mean_absolute_difference_in_changes_between_members_as_percent_of_their_mean_size": 10.1}, "PBEsol against r²SCAN": {"on_each_member's_sign": {"agree": 5, "disagree": 0}, "on_each_pair's_order": {"agree": 9, "disagree": 0, "too_close_to_tell": 1}, "mean_difference": -0.036, "mean_absolute_difference_as_percent_of_the_mean_size": 0.0, "mean_absolute_difference_in_changes_between_members_as_percent_of_their_mean_size": 15.7}}}, {"quantity": "shift from the substrate's own line, of a surface atom that the species has changed, in eV", "methods_and_checks": ["Plane-wave PAW DFT in VASP 6.6.1, as the difference of total energies with and without a core hole, corrected on a surface for the hole's periodic images. Each functional takes the same structure, which r²SCAN+rVV10 in our DFT code relaxed, mostly from a learned potential's proposal. Each element's binding energies are tied to one measured line, so the functionals' agreement on their size shows little, and it's their changes between members that test them. The runs have a frozen core, and on our test molecules r²SCAN's 2p shifts of Al, Si, P and S were on average 6 to 7% larger than all-electron PySCF's, by up to 0.6 eV, and some metals' were off by as large a share or more. A small shift whose initial- and final-state parts nearly cancel can be off by a larger one. A member with unlike atoms of an element gives the sort that its note names. Unless the quantity names an element, that atom can be of another element from one member to the next, as the one that binds comes first. Outside metals each face has its own zero, its vacuum level, so a change of binding energy between faces includes that of their potentials, and spectra wouldn't show it as it stands. Members can differ in their site and coverage, and their own records have the known errors."], "members": [{"member": "Ti(NMe2)4", "note": "3d5/2 of surface Ru bonded to O and 9 Ru, and to N of the species; its sort is unchecked against measurements", "r²SCAN": 0.18, "RPBE": 0.16, "PBEsol": 0.18}, {"member": "Zr(NMe2)4", "note": "3d5/2 of surface Ru bonded to 9 Ru, and to N of the species; its sort is unchecked against measurements", "r²SCAN": -0.31, "RPBE": -0.28, "PBEsol": -0.25}, {"member": "Mo(NMe2)4", "note": "3d5/2 of surface Ru bonded to 9 Ru, and to N of the species; its own record has a doubt; its sort is unchecked against measurements", "r²SCAN": -0.32, "RPBE": -0.3, "PBEsol": -0.27}, {"member": "Sn(NMe2)4", "note": "3d5/2 of surface Ru bonded to 9 Ru, and to N of the species; its sort is unchecked against measurements", "r²SCAN": -0.21, "RPBE": -0.2, "PBEsol": -0.17}, {"member": "Hf(NMe2)4", "note": "3d5/2 of surface Ru bonded to 9 Ru, and to N of the species; its sort is unchecked against measurements", "r²SCAN": -0.33, "RPBE": -0.3, "PBEsol": -0.27}], "agreement": {"all methods": {"on_each_member's_sign": {"agree": 5, "disagree": 0}, "on_each_pair's_order": {"agree": 4, "disagree": 0, "too_close_to_tell": 6}}, "RPBE against r²SCAN": {"on_each_member's_sign": {"agree": 5, "disagree": 0}, "on_each_pair's_order": {"agree": 4, "disagree": 0, "too_close_to_tell": 6}, "mean_difference": 0.014, "mean_absolute_difference_as_percent_of_the_mean_size": 8.1, "mean_absolute_difference_in_changes_between_members_as_percent_of_their_mean_size": 10.6}, "PBEsol against r²SCAN": {"on_each_member's_sign": {"agree": 5, "disagree": 0}, "on_each_pair's_order": {"agree": 4, "disagree": 0, "too_close_to_tell": 6}, "mean_difference": 0.042, "mean_absolute_difference_as_percent_of_the_mean_size": 15.6, "mean_absolute_difference_in_changes_between_members_as_percent_of_their_mean_size": 12.4}}}]}